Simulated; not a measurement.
{"formula": "Sr2CaZn", "space_group": "Imm2", "property": "plasma frequency and Fermi velocity", "method": {"name": "r²SCAN", "program": "The DFT code and BoltzTraP2 26.3.1", "known_error": "In our tests on 28 metals, its plasma frequencies missed the measured ones by 13% in the median and were mostly too high, most of all in the magnets Fe and FeSn, at 1.7 and 2.6 times the measured."}, "notes": ["BoltzTraP2 interpolated the bands from 5487 irreducible k-points. The sums over the Fermi surface are at 300 K, without spin–orbit coupling. The plasma frequency is Drude's, unscreened. All electrons are taken to have one mean free path λ, which isn't calculated. Correlations that make electrons heavier are left out.", "These are the figures of the magnetic order that is given, and can change much with that order."], "caution": "The crystal's structure or ground state is in some doubt; see the notes after the results.", "structure": {"cell": {"a": 3.995, "b": 6.009, "c": 13.071}, "sites": [["Sr", "2a", 0, 0, 0], ["Sr", "2b", 0, 0.5, 0.1933], ["Ca", "2a", 0, 0, 0.3821], ["Zn", "2b", 0, 0.5, 0.6999]], "relaxed_in": "r²SCAN", "starting_structure": "a calculated one from the Alexandria database"}, "values": {"plasma_frequency_eV": 2.25, "rms_fermi_velocity_1e5_m_per_s": 2.93, "resistivity_times_mean_free_path_1e-16_ohm_m2": 32.9, "lowest_plasma_frequency_eV": 1.44, "highest_plasma_frequency_eV": 3.05, "resistivity_times_mean_free_path_along_best_axis_1e-16_ohm_m2": 22.2, "resistivity_times_mean_free_path_along_worst_axis_1e-16_ohm_m2": 68.3}, "ground_state": {"method": "r²SCAN", "program": "dft", "energy_above_hull_meV_per_atom": 74, "magnetic_order": "antiferromagnetic"}, "notes_on_the_results": {"notes": ["The plasma frequency is 3.05 eV along a, 1.96 along b and 1.44 along c, with a root mean square of 2.25. On their own k-mesh, these sums have 0.89 states per eV and atom at the Fermi level.", "The resistivity times λ is 22.2 × 10⁻¹⁶ Ω m² along a, 31.7 along b and 68.3 along c, with a harmonic mean of 32.9.", "The remaining notes are on the crystal's structure and ground state.", "Another structure of this formula, one from Alexandria in space group P4/mmm, lies 34 meV per atom below the crystal.", "Only some starts reach its moments, and DFT often gives such a metal moments that the real one lacks, so this one's may not be real."]}, "run_times": {"this_property": ["r²SCAN single point with band energies, 15 runs (8 atoms, 768 k-points, spin-polarised): from 59 s (bands at 138 k-points) to 4.8 min (bands at 1,016 k-points) on 16 vCPUs (Intel Xeon), summing to 35 min.", "BoltzTraP2, band interpolation and Boltzmann transport, 5 runs (8 atoms): from 4 s (14 bands, 56 irreducible k-points) to 39 s (16 bands, 2,032 irreducible k-points) on 4 vCPUs (AMD EPYC), summing to 64 s.", "BoltzTraP2, band interpolation and Boltzmann transport (8 atoms, 16 bands, 5,487 irreducible k-points): 1.7 min on 32 vCPUs (Intel Xeon).", "Together these used 10 vCPU-hours."]}}